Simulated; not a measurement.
{"formula": "Ag7Zn2Al3", "space_group": "P2/m", "property": "relaxed structure and formation energy", "method": {"name": "r²SCAN", "program": "dft", "known_error": "On alloys and other crystals with few anions or none in our tests, it missed measured formation enthalpies by 0.05 eV per atom and volumes by 1.5% on average. Its competing phases and elements may have used any of our builds. Put on one zero, their energies agreed within 0.13 meV per atom in nine of ten, but about one magnetic run in fifty ended in another state."}, "notes": ["A learned potential took the relaxation's first steps, and DFT finished it. No distortion of lower symmetry was looked for, except any that an order of spins or orbitals brings, so the crystal may be unstable against one.", "The hull is built from a list of measured and predicted phases of these elements, in the same method. Most of those were relaxed by a learned potential and then loosely by DFT, which in a few left the potential's cell as it was.", "In our tests the cohesive energies of 22 transition metals missed by 0.4 eV per atom on average, and a compound carries its elements' errors in proportion.", "The states at the Fermi level are averaged over about 0.1 eV.", "A label such as Ag1 counts that element's sites, in the structure's order.", "The formation energy is relative to fcc Ag, hcp Zn and fcc Al.", "Our list of phases has no other structure of this formula, so none was compared."], "values": {"formation_energy_eV_per_atom": 0.02, "energy_above_hull_meV_per_atom": 75, "cohesive_energy_eV_per_atom": 2.8, "band_gap_eV": 0.0, "states_at_fermi_level_per_eV_per_atom": 0.27, "unenhanced_sommerfeld_coefficient_mJ_per_K2_per_mol_of_atoms": 0.64, "density_g_per_cm3": 8.07, "volume_Å3_per_atom": 16.59, "magnetic_order": "none", "dimensions_of_bonding": 3, "is_polar": false, "nearest_neighbours_Å": {"Ag–Ag": 2.61, "Ag–Zn": 2.66, "Ag–Al": 2.77}, "neighbours": {"Ag1": "8 Ag (2 at 2.82, 2 at 2.84 and 4 at 2.94 Å) and 4 Al at 2.97 Å [cuboctahedron]", "Ag2": "2 Zn at 2.74 Å, 3 Al (2 at 2.77 and 1 at 2.84 Å) and 7 Ag at 2.82 to 3.04 Å [cuboctahedron]", "Ag3": "1 Zn at 2.67 Å, 3 Al (2 at 2.78 and 1 at 2.93 Å) and 8 Ag at 2.84 to 3.04 Å [cuboctahedron]", "Ag4": "4 Ag (1 at 2.61, 1 at 2.64 and 2 at 2.84 Å), 2 Zn at 2.66 and 2.70 Å and 4 Al (2 at 2.78 and 2 at 2.95 Å)", "Zn": "5 Ag at 2.66 to 2.74 Å, 4 Al (2 at 2.84 and 2 at 3.12 Å) and 2 Zn at 2.84 Å", "Al1": "10 Ag (4 at 2.77, 2 at 2.93 and 4 at 2.97 Å) and 2 Al at 2.84 Å [cuboctahedron]", "Al2": "7 Ag (4 at 2.78, 1 at 2.84 and 2 at 2.95 Å), 4 Zn (2 at 2.84 and 2 at 3.12 Å) and 2 Al at 2.84 Å"}, "lowest_mixture_of_other_formulas": [{"formula": "Ag3Al", "space_group": "R3", "share_of_atoms": 0.5, "formation_energy_eV_per_atom": -0.064, "structure_is_from": "the Materials Project"}, {"formula": "AgAl", "space_group": "Pmmn", "share_of_atoms": 0.25, "formation_energy_eV_per_atom": -0.043, "structure_is_from": "Alexandria"}, {"formula": "AgZn2", "space_group": "Fd-3m", "share_of_atoms": 0.25, "formation_energy_eV_per_atom": -0.048, "structure_is_by_analogy": true}], "energy_above_that_mixture_meV_per_atom": 75}, "structure": {"cell": {"a": 5.221, "b": 2.839, "c": 13.503, "beta": 96.02}, "sites": [["Ag", "1a", 0, 0, 0], ["Ag", "2m", 0.2905, 0, 0.835], ["Ag", "2n", 0.2264, 0.5, 0.1791], ["Ag", "2n", 0.2492, 0.5, 0.4915], ["Zn", "2n", 0.078, 0.5, 0.6736], ["Al", "1e", 0.5, 0.5, 0], ["Al", "2m", 0.4569, 0, 0.3416]], "relaxed_in": "r²SCAN", "before_relaxation": {"source": "a calculated one from the Alexandria database", "space_group": "P2/m", "cell": {"a": 5.263, "b": 2.867, "c": 13.714, "beta": 96.24}, "sites": [["Ag", "1a", 0, 0, 0], ["Ag", "2m", 0.2969, 0, 0.8364], ["Ag", "2n", 0.2192, 0.5, 0.1801], ["Ag", "2n", 0.2481, 0.5, 0.4886], ["Zn", "2n", 0.089, 0.5, 0.6733], ["Al", "1e", 0.5, 0.5, 0], ["Al", "2m", 0.4495, 0, 0.3408]]}}, "notes_on_the_results": {"notes": ["No lower state came from starting with parallel spins."]}, "run_times": {"relaxation_and_ground_state": ["The learned potential PET-MAD, first guess at the structure, which DFT may not use (12 atoms): 19 s on 4 vCPUs (AMD EPYC).", "r²SCAN single point, 2 runs (12 atoms): 16 s (160 k-points, light settings) and 19 s (48 k-points, spin-polarised) on 4 vCPUs (AMD EPYC).", "r²SCAN single point, 3 runs (12 atoms): from 7 s to 10 s (both of those: 160 k-points, spin-polarised, light settings) on 16 vCPUs (AMD EPYC), summing to 26 s.", "r²SCAN relaxation, 2 runs (12 atoms): 9 s (192 k-points, 5 steps) and 13 s (432 k-points, 4 steps) on 16 vCPUs (AMD EPYC).", "r²SCAN single point with band energies (12 atoms, 240 k-points, bands at 315 k-points): 18 s on 16 vCPUs (AMD EPYC).", "Together these used 21 vCPU-minutes."]}}